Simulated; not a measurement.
{"formula": "Tl3Bi3PaTe8", "space_group": "R-3m", "property": "magnetic ground state among collinear orders", "method": {"name": "r²SCAN+rVV10", "program": "dft", "known_error": "On compounds of Ce, Yb and the actinides in our tests, it told rightly whether a magnet has a net moment or is an antiferromagnet in 29 of 41, and gave moments to 30 of 43 that have no magnetic order. Its competing phases and elements may have used any of our builds. Put on one zero, their energies agreed within 0.13 meV per atom in nine of ten, but about one magnetic run in fifty ended in another state."}, "notes": ["The moments are spins alone, and a site's is that within a sphere whose radius is about 0.4 of its atom's shortest bond.", "The values with spin–orbit coupling rest on a further run, with no atom moved and the spins started along c. All the others leave it out.", "Few compounds of Pa have been made, so a missing competing phase is likelier than usual.", "A partly filled 5f shell has several states in r²SCAN, and a calculation can end in one that is up to 0.1 eV per atom above the lowest, with another gap and another ranking of the magnetic orders.", "The moments on protactinium are the spins alone, without the orbital moment, which opposes the spin and is usually as large or larger. The real moments on protactinium, and their order, may be quite different, or they may vanish.", "Without spin–orbit coupling, the gap in r²SCAN+rVV10 of a compound of Pb, Bi or Po can be far wider than the real one, as it is in PbTe and Bi₂Te₃.", "With spin–orbit coupling a gap in r²SCAN+rVV10 is usually too narrow, so it needn't be nearer the real one than the gap without."], "caution": "Some of these results are doubtful; see the notes after them.", "structure": {"cell": {"a": 8.96, "c": 23.699}, "sites": [["Tl", "9d", 0.5, 0, 0.5], ["Bi", "9e", 0.5, 0, 0], ["Pa", "3a", 0, 0, 0], ["Te", "6c", 0, 0, 0.2579], ["Te", "18h", 0.1657, 0.8343, 0.0749]], "relaxed_in": "r²SCAN+rVV10", "starting_structure": "a calculated one from the Alexandria database"}, "values": {"magnetic_order": "antiferromagnetic", "kind_of_order_is_decided_in_this_method": false, "net_moment_μB_per_formula_unit": 0.0, "site_moments_μB": {"Pa": [1.08, -1.08]}, "with_spin_orbit": {"sizes_of_spin_moments_μB": {"Pa": 0.76}}, "without_it_on_the_same_k_points": {"sizes_of_spin_moments_μB": {"Pa": 1.07}}, "list_of_orders": [{"order": "the ground state's order (spins opposed in 2/3 of the Pa–Pa pairs at 8.96 Å and 2/3 at 9.44 Å)", "energy_meV_per_magnetic_atom": -233}, {"order": "spins opposed in 2/3 of the Pa–Pa pairs at 8.96 Å and 1/3 at 9.44 Å", "energy_meV_per_magnetic_atom": -229}, {"order": "parallel spins", "energy_meV_per_magnetic_atom": 0}, {"order": "spins opposed in none of the Pa–Pa pairs at 8.96 Å and all at 9.44 Å", "energy_meV_per_magnetic_atom": 0.1}]}, "ground_state": {"method": "r²SCAN+rVV10", "program": "dft", "energy_above_hull_meV_per_atom": 25}, "notes_on_the_results": {"notes": ["By their coarse meshes of k-points, the list's energies can be several meV off.", "The magnetic order is undecided, since the states that were compared may fill their orbitals differently. The values are for the one that ends lowest. Spins are opposed in 2/3 of the Pa–Pa pairs at 8.96 Å and in 2/3 at 9.44 Å. The spins form alternating (012) layers, 6.5 Å apart. With its spins parallel, the net moment is 1.00 μB per formula unit, which counts the spin outside the spheres too.", "This is the lowest state found from seven collinear starts. The list's distances and energies, per Pa, are from rougher runs with fewer k-points, on the structure relaxed from parallel spins. With the two compared states relaxed and with the full k-points, this state lies 103 meV per Pa below parallel spins. The list leaves out the state without moments, which lies at +238. In the list, the states at 0 and +0.1 are metals.", "The starting structure's symmetry leaves electrons in a partly filled degenerate level, which this order's lower symmetry splits. Parallel spins weren't found with it split alike, so the difference between the two isn't a coupling of spins alone.", "Spin–orbit coupling, which the search of orders leaves out, splits an f shell's levels by itself, so the real crystal may gain nothing by distorting."]}}